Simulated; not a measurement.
{"step": "Si• + HCl → Si–Cl + H", "site": "a dangling bond on Si, backed by two N and one O", "place": "4.1 Å into the amorphous Si₄O₅N₂ from interface 1, Si(001) under Si₄O₅N₂", "stack": "Si₄O₅N₂ on Si(001)", "series": ["a molecule that passivates one dangling bond and frees an H atom (at H148, a dangling bond on Si, backed by two N and one O) in a stack of Si₄O₅N₂ on Si(001), by the molecule", "the step X• + HCl → X–Cl + H (X is the site's own atom), at the dangling bonds in a stack of Si₄O₅N₂ on Si(001)"], "model": "The clean cell has 236 atoms and is 11.5 × 11.5 Å in the plane. It repeats 18 Å of Si and 11 Å of amorphous Si₄O₅N₂, with no vacuum. In the plane the Si has r²SCAN's lattice constant (a = 5.444 Å). The film is one small, fully bonded network of about 2.4 g/cm³, which stands in for the glass. The channel's atoms with one, two and three bonds to O or N number 4, 4 and 1 at interface 1, and 4, 5 and 3 at interface 2. The cell is one of 48 networks that were annealed by switching bonds under a model of springs, with six H atoms on chosen sorts of site. The learned potential PET-MAD relaxed the lowest, and r²SCAN chose among eight for a low energy, a clean gap, a small field in the channel and a usual density. The cell was aged until 47 anneals and pushes with PET-MAD proposed nothing that r²SCAN put 0.01 eV lower. r²SCAN then relaxed its atoms and its period. A real interface has many local structures, and this is only one.", "method": "Plane-wave PAW DFT in our DFT code, with waves that fade out about a cutoff of 510 eV and end at 561, the one k-point (¼, ¼, ¼) and 0.01 eV of Gaussian smearing. A model of springs sketched routes for this step, with its possible partners and the sides from which they meet. A learned potential followed those, and proposed 4 routes. The meta-GGA r²SCAN took a single point at each one's top, and relaxed the ends of the lowest 3, with all atoms free in a fixed lattice. It ran a climbing-image nudged elastic band of five inner images on 1 of them. The screened hybrid HSE06 then relaxed that route's ends and band again. The values in the double range-separated hybrid HISS and the long-range corrected hybrid LC-ωPBE are single points on HSE06's structures. The values in r²SCAN+rVV10 and the GGA RPBE are single points on r²SCAN's structures. The periodic images of each stage's fitted dipole are removed by this study's own model of layered dielectrics. Every functional's start, top and end were solved with a search for lower electronic states. This is one step at one site of one model, and another mechanism can be lower. The energies have no vibrations, tunnelling or temperature.", "known_errors": "Against 10 measured activation energies of H₂'s reaction with dangling bonds and of the H's loss, with zero-point terms, HSE06 was 0.35 eV off on average (16% of their size). That missed our marks, but beat predicting no change between like cases. The others' mean misses were: HISS 0.36 eV (17%), r²SCAN 0.39 eV (18%). At the Si and Ge of a channel, its barriers counted from H₂ in the gas were on average 0.33 eV too low (21%), and its energies to free an H atom 0.48 eV too high (18%). Some of the measured barriers count from H₂ dissolved in the oxide, which could move that first error by 0.1 eV (6%) either way. Those are all in Si, SiGe, SiC or SiO₂, and no other material's, passivant's or step's energy was checked. In 162 cases drawn at random, a wider search from another seed found a top over 0.1 eV lower in r²SCAN for 11, by up to 1.05 eV (65% of its barrier). In 124 cases, VASP's r²SCAN barrier on the same structures differed by 0.01 eV on average (0.9%). A site alone was relaxed once from the clean stack's structure, with no search for lower forms. ", "notes": ["In HSE06 and r²SCAN the H that is given off ends bonded to Si147, and not as a free atom.", "In r²SCAN the program warned that the band's barrier is doubtful.", "In r²SCAN no point of the path is higher than its start, which stands for the top.", "In HSE06, HISS, r²SCAN, r²SCAN+rVV10 and RPBE the end has a hole in the stack's own bands, or on atoms further from the site. Its energy then may depend on this thin cell, so no barrier or reaction energy uses it.", "In LC-ωPBE the end has spin or a change of bonds elsewhere in the stack. Its energy then depends on this thin cell, so no barrier or reaction energy uses it."], "conventions": "The reaction energy is the end's less the start's. Each is this route's own local minimum, with the reactants or the products side by side, and their lowest form can lie well under it. Atoms keep their numbers in the clean stack, but for added ones and the site's own H, which follow those, and z runs across the layers. Each near atom is given in one periodic image, so a bond may cross the cell's edge. An IAO charge is an atom's charge in our DFT code's intrinsic atomic orbitals.", "bonds_in_HSE06": {"broken": ["Cl237–H238"], "formed": ["Si147–Cl237", "Si147–H238"]}, "barrier_eV": {"HSE06": 0.04, "HISS": 0.09}, "agreement_of_the_functionals": {"spread_of_the_barrier": "0.15 eV, where HSE06's barrier is 0.04 eV"}, "paths": {"HSE06": {"distance_along_it_angstrom": [0.0, 0.6, 1.42, 1.79, 2.54, 3.12, 3.78], "uncorrected_energy_eV": [0.0, 0.0, 0.03, 0.04, -0.02, -0.86, -1.22], "lengths_angstrom": {"Si147–Cl237": [3.03, 3.12, 2.99, 2.92, 2.66, 2.55, 2.32], "Si147–H238": [2.93, 2.48, 2.02, 1.88, 1.62, 1.44, 1.47], "Cl237–H238": [1.29, 1.3, 1.35, 1.41, 1.75, 2.37, 2.71]}}}, "electrons_in_HSE06": {"gap of Si, eV": 1.13, "start": {"iao_charges": {"Cl237": -0.12, "H238": 0.21, "Si147": 1.18}, "hirshfeld_spins": {"Si147": 0.56, "N132": 0.09, "O186": 0.09}, "localised orbitals over the valence edge of Si": [{"eV": -0.2, "spin": "up", "filling": 1.0, "largest_shares": {"Si147": 0.47, "N132": 0.11, "O186": 0.09}}]}, "top": {"iao_charges": {"Cl237": -0.22, "H238": 0.1, "Si147": 1.31}, "hirshfeld_spins": {"Si147": 0.38, "Cl237": 0.2, "H238": 0.1, "N132": 0.09}, "localised orbitals over the valence edge of Si": [{"eV": -0.73, "spin": "up", "filling": 1.0, "largest_shares": {"Si147": 0.09, "H238": 0.08, "Cl237": 0.06, "N132": 0.04}}, {"eV": -0.7, "spin": "up", "filling": 1.0, "largest_shares": {"Si147": 0.15, "H238": 0.13, "Cl237": 0.1, "N132": 0.07}}, {"eV": 1.72, "spin": "down", "filling": 0.0, "largest_shares": {"Si147": 0.22, "H238": 0.21, "Cl237": 0.16, "N132": 0.07}}]}, "end": {"iao_charges": {"Cl237": -0.45, "H238": -0.21, "Si147": 1.31}, "hirshfeld_spins": {"Si10": 0.02, "Si12": 0.02, "Si30": 0.02, "Si4": 0.01}}}, "ends_in_HSE06": {"start": [{"atom": "Cl237", "bonds_angstrom": {"H238": 1.286}}, {"atom": "H238", "bonds_angstrom": {"Cl237": 1.286}}, {"atom": "Si147", "bonds_angstrom": {"O186": 1.642, "N140": 1.723, "N132": 1.849}, "bond_angles_degrees": [86.3, 109.6, 140.3]}], "end": [{"atom": "Cl237", "bonds_angstrom": {"Si147": 2.315}}, {"atom": "H238", "bonds_angstrom": {"Si147": 1.466}}, {"atom": "Si147", "bonds_angstrom": {"H238": 1.466, "O186": 1.668, "N140": 1.822, "N132": 1.864, "Cl237": 2.315}}]}, "near_atoms_in_HSE06_angstrom": {"start": {"H238": [-1.11, 0.39, -0.09], "Cl237": [-0.73, 1.25, 0.79], "Si147": [1.78, 0.04, -0.41], "O186": [2.08, 0.32, 1.18], "O209": [0.38, -1.65, 1.82], "N132": [1.36, 0.96, -1.96], "N134": [-1.09, -0.08, -2.53], "Si183": [1.5, -0.61, 2.41], "Si180": [-0.19, 1.48, -2.51], "Si155": [-1.12, -2.29, 1.66], "O212": [-1.58, -2.79, 0.16], "O200": [-2.14, -1.14, 2.15], "O191": [-0.78, 2.79, -1.66], "N140": [3.24, -0.41, -1.21], "Si118": [-0.29, -1.62, -3.13], "N139": [1.41, -1.68, -2.86], "Si163": [2.4, -0.25, -2.73], "H144": [-0.48, 4.08, 1.21], "Si157": [-2.82, -0.27, -2.45], "O185": [-3.06, -1.6, -1.58], "O192": [-3.62, 0.77, 1.13], "O202": [-3.53, 0.89, -1.55], "N129": [-0.95, -3.13, -2.47], "N143": [-1.26, 4.05, 1.86]}, "top, those over 0.1 Å from the start": {"H238": [0.0, 0.0, 0.0], "Cl237": [-0.78, 1.0, 0.6], "Si147": [1.83, 0.17, -0.42], "H144": [-0.71, 3.39, 1.18], "N143": [-1.27, 3.92, 1.83]}, "end, those over 0.1 Å from the start": {"H238": [0.88, -1.15, -0.49], "Cl237": [-0.3, 1.09, 0.48], "Si147": [1.62, 0.11, -0.37], "O186": [2.2, 0.18, 1.2], "H144": [-0.91, 3.08, 1.27], "N143": [-1.27, 3.87, 1.81]}}, "run_times": ["r²SCAN relaxation in our DFT code (236 atoms): 60 s on 16 vCPUs (AMD EPYC).", "r²SCAN single point with a search for lower states in our DFT code, 5 runs (235 to 237 atoms): 93 to 466 s each on 16 vCPUs (AMD EPYC, AMD EPYC 9755, Intel Xeon).", "sketches of the reaction's routes from a model of springs: 5 s on 2 vCPUs (Intel Xeon).", "searches for saddles and their ends with a learned potential, and not DFT (237 atoms): 51 s on one shared H100.", "r²SCAN single point in our DFT code, 4 runs (237 atoms): 94 to 148 s each on 16 vCPUs (AMD EPYC 9755, Intel Xeon 6975P-C).", "r²SCAN relaxation of a reaction's end in our DFT code, 8 runs (235 to 237 atoms): 189 to 1,034 s each on 16 vCPUs (AMD EPYC, Intel Xeon).", "r²SCAN elastic band in our DFT code (237 atoms): 3,485 s on 16 vCPUs (Intel Xeon).", "HSE06 relaxation in our DFT code (236 atoms): 245 s on 16 vCPUs (AMD EPYC).", "HSE06 single point with a search for lower states in our DFT code, 2 runs (235 to 236 atoms): 29 to 50 s each on one H200.", "HSE06 relaxation of a reaction's end in our DFT code, 3 runs (236 to 237 atoms): 17 to 26 s each on one H100.", "HSE06 elastic band in our DFT code (237 atoms): 284 s on one H100.", "HSE06 single point with a search for lower states in our DFT code, 4 runs (236 to 237 atoms): 31 to 59 s each on one H100.", "HSE06 relaxation of a reaction's end in our DFT code (235 atoms): 21 s on one H200.", "HISS single point with a search for lower states in our DFT code, 4 runs (236 to 237 atoms): 47 to 72 s each on one H100.", "HISS single point with a search for lower states in our DFT code, 2 runs (235 to 236 atoms): 48 to 78 s each on one H200.", "RPBE single point with a search for lower states in our DFT code, 5 runs (235 to 237 atoms): 58 to 420 s each on 16 vCPUs (AMD EPYC, AMD EPYC 9755, Intel Xeon).", "r²SCAN+rVV10 single point with a search for lower states in our DFT code, 5 runs (235 to 237 atoms): 181 to 590 s each on 16 vCPUs (AMD EPYC 9755, Intel Xeon).", "LC-ωPBE single point with a search for lower states in our DFT code, 5 runs (236 to 237 atoms): 59 to 155 s each on one H100.", "LC-ωPBE single point with a search for lower states in our DFT code (235 atoms): 110 s on one H200.", "r²SCAN displacements of hydrogen in our DFT code, 2 runs (237 atoms): 228 to 410 s each on 16 vCPUs (AMD EPYC, Intel Xeon)."]}